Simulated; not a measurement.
{"defect": "In in place of Al", "place": "0.4 Å into the amorphous In₃GaZn₂O₈ from interface 1, amorphous In₃GaZn₂O₈ under amorphous Al₂O₃", "stack": "amorphous Al₂O₃ on amorphous In₃GaZn₂O₈", "series": ["In on the Al site of amorphous Al₂O₃ in a stack of amorphous Al₂O₃ on amorphous In₃GaZn₂O₈, by its depth at interface 1, amorphous In₃GaZn₂O₈ under amorphous Al₂O₃"], "model": "The clean cell has 270 atoms and is 11.0 × 11.0 Å in the plane. It repeats 15 Å of amorphous In₃GaZn₂O₈ and 12 Å of amorphous Al₂O₃, with no vacuum. The periodic stack has 15 Å of amorphous In₃GaZn₂O₈ and 12 Å of amorphous Al₂O₃, with two abrupt interfaces and no hydrogen. Both glasses were melted and quenched together, with walls to keep their cations from mixing, on the learned potential NEP89, and then annealed on the learned potential PET-MAD, while a restraint kept the layers from polarising along the normal. This one was chosen from 8 that r²SCAN relaxed, by their energies, gaps, built-in fields and odd coordinations. It was quenched as InGaZnO₄, and In then replaced half of the Ga, evenly in depth and on the sites with more neighbours. r²SCAN aged it by keeping whichever of 882 local disturbances lowered it, and relaxed its atoms and its period at a fixed area. The glass rearranged on that replacement, with atoms moving by up to 2.1 Å, so a site may have other neighbours than in the InGaZnO₄ stack. It is one model of many possible local structures.", "method": "Plane-wave PAW DFT in our DFT code, with waves that fade out about a cutoff of 510 eV and end at 561, the one k-point (¼, ¼, ¼) and 0.01 eV of Gaussian smearing. The meta-GGA r²SCAN and the screened hybrid HSE06 each relaxed all the atoms, at a fixed lattice. The learned potential PET-MAD, which knows no charge, relaxed 40 starts near this site and proposed 9 forms. Rough neutral single points, and then the relaxed states' orbitals, suggested which charges could be stable with the Fermi level between about -0.1 and 3.9 eV on HSE06's scale below. No charge past ±4 was tried, nor past ±2 in a cell that differs from the clean one only by an O atom or an added H. r²SCAN relaxed the likeliest forms, and some that were built by rule, with the charge 0 or −1. In each charge that it held, it also relaxed any new form among the lowest two that another learned potential found from those forms and 32 or more distortions. That search had two rounds, whose starts and forms are counted together, repeats included. The second had more and other distortions, and handed up to twice as many forms to r²SCAN. HSE06 relaxed the lowest of them and further starts, with the charge 0 or −1. Each charge's lowest state was then solved again, in every functional, with a free spin and a search for lower electronic states. A charge counts only if it stays at the defect. Its periodic images are removed by this study's own solution of Komsa and Pasquarello's model, with a Gaussian charge and a fitted dipole between layers of calculated permittivity, lined up at the far atoms. As a check, HSE06 relaxed each state again in a cell of twice the area, without that search. A layer's band edges are calculated apart, in the same functional on a k-mesh, and lined up by the potential at its inner atoms. They are the bulk material's, and lack a thin layer's confinement, though a monolayer's are those of the lone sheet. A crystal's have r²SCAN's shift from spin–orbit coupling, which nothing else has, and a glass's lie in the tails of its bands. No energy has vibrations or temperature.", "known_errors": "Against 10 measured levels of dangling bonds at Si and SiC under SiO₂, HSE06 was 0.58 eV off on average (28% of the gap). That failed our check, as it did no better between like cases than predicting no change. On Si its +1/0 levels were on average 0.31 eV too low (28%), and its 0/−1 levels 0.13 eV too high (12%). On SiC those of a C adatom over a second-layer C, which may not be the measured centre, were 2.01 eV too high (62%). Against 46 measured levels of main-group defects in bulk crystals, placed in the middle of such stacks' channels, HSE06 gave a value for 43, and was 0.13 eV off on average (7% of the gap). That missed our marks, but beat predicting no change between like cases. Against 24 measured levels of transition metals placed likewise, HSE06 was 0.18 eV off on average (13% of the gap). That passed our check. Against 9 measured levels in insulators, which are less surely assigned, HSE06 gave a value for 7, and was 0.54 eV off on average (8% of the insulator's calculated gap), mostly too low. That missed our marks, but beat predicting no change between like cases. Against 36 measured valence offsets at insulators, HSE06 was 0.73 eV off on average (36% of their size), mostly too low. That missed our marks, but beat predicting no change between like cases. HSE06's isotropic hyperfine couplings were a median of 22% from 9 measured ones. That missed our marks, but beat predicting no change between like cases. A 4×4 k-mesh moved r²SCAN's formation energies of seven defects by up to 0.03 eV (about 1%) in a stack on Si that is 12 Å wide, and a Si vacancy's by 0.18 eV (about 5%) in one of 11 Å. The search for forms had one round unless the method says two, and it can miss a lower one, above all in a glass. After one round, a harder search put some charge over 0.1 eV lower in r²SCAN in 18 of 70 random defects, by 0.55 eV on average (19% of those formation energies) and up to 1.3. After two, a third round did so in 8 of 50 others, by 0.47 eV on average (23% of those formation energies) and up to 1.0. A state with fewer than two unpaired electrons had our DFT code's light search for lower electronic states, and its standard one lowered none of 180 such states. In 139 defects, VASP's r²SCAN levels on the same structures differed by 0.02 eV on average (0.8% of the first layer's HSE06 gap).", "notes": ["None of the other charges that were tried gave HSE06 a deep level in that range. This cell can't show a shallow level.", "In HSE06 the valence band of amorphous Al₂O₃ reaches into the gap of amorphous In₃GaZn₂O₈, to 0.17 eV, so a level or a Fermi level under that lies in that band."], "conventions": "Edges, levels and orbitals count from each functional's own valence edge of amorphous In₃GaZn₂O₈, where that layer comes nearest to the defect. A formation energy has the Fermi level there, and exchanges atoms with tetragonal In and fcc Al. A solid element has its r²SCAN structure, a dense k-mesh, and no spin unless it's Cr, Mn, Fe, Co or Ni. A hybrid's energy for a metal is a doubtful zero, as the program often warned there of an unstable state, and its search lowered Co and Ni by 0.1 to 0.3 eV an atom. Atoms keep their numbers in the clean stack. The near atoms' places count from the defect's centre, with z across the layers. Each is at its periodic image nearest that, so a bond may cross the cell's edge. An IAO charge is an atom's charge in our DFT code's intrinsic atomic orbitals.", "the_site_in_the_clean_stack_in_HSE06": {"atoms": [{"atom": "Al179", "bonds_angstrom": ["O 1.762", "O 1.816", "O 1.844", "O 1.869", "O 2.092"], "iao_charge": 1.27}]}, "band_edges_eV": {"HSE06": {"amorphous In₃GaZn₂O₈": {"valence": 0.0, "conduction": 2.26}, "amorphous Al₂O₃": {"valence": 0.17, "conduction": 5.61}}, "HISS": {"amorphous In₃GaZn₂O₈": {"valence": 0.0, "conduction": 3.19}, "amorphous Al₂O₃": {"valence": 0.08, "conduction": 6.59}}, "TASK": {"amorphous In₃GaZn₂O₈": {"valence": 0.0, "conduction": 2.07}, "amorphous Al₂O₃": {"valence": 0.05, "conduction": 6.17}}, "r²SCAN": {"amorphous In₃GaZn₂O₈": {"valence": 0.0, "conduction": 1.18}, "amorphous Al₂O₃": {"valence": 0.16, "conduction": 4.53}}}, "lowest held charges as the Fermi level rises through the gap of amorphous In₃GaZn₂O₈": {"HSE06": ["0"], "HISS": ["0"], "TASK": ["0"], "r²SCAN": ["0"]}, "charge_states": [{"charge": "0", "formation_energy_eV": {"HSE06": 4.23, "HISS": 4.33, "r²SCAN": 4.03}, "in_HSE06": {"net_spin_moment_mu_B": 0, "atoms": [{"atom": "In271", "bonds_angstrom": {"O112": 2.019, "O106": 2.062, "O62": 2.093, "O216": 2.099, "O134": 2.275}, "iao_charge": 1.23}], "new_bonds_angstrom": {"O62–In271": 2.09, "O106–In271": 2.06, "O112–In271": 2.02, "O134–In271": 2.28, "O216–In271": 2.1}, "largest_move_of_a_host_atom_angstrom": {"within 5 Å": 0.34, "beyond": 0.14}, "included_correction_for_periodic_images_eV": 0.0, "near_atoms_angstrom": {"In271": [0.0, 0.0, 0.0], "O112": [0.49, 0.35, -1.93], "O106": [0.13, -2.05, 0.16], "O62": [-0.23, 1.68, 1.23], "O216": [-2.04, -0.5, 0.05], "O134": [2.03, 0.32, 0.98], "Ga11": [-1.69, -2.32, 0.0], "Al182": [1.46, 1.84, 1.83], "Zn59": [0.35, 2.27, -2.14], "Al192": [-1.78, 1.71, 2.25], "In31": [1.84, -1.29, -2.47], "O215": [-1.76, 0.0, 3.0], "Al149": [3.48, 0.05, -0.01], "O84": [1.19, 3.38, -0.73], "In25": [1.66, -3.15, 1.0], "O130": [3.31, -0.16, -1.73], "O210": [1.37, 1.01, 3.39]}}, "change of HSE06's formation energy in a cell of twice the area, eV": 0.0, "higher_forms_without_the_electronic_search": {"r²SCAN": [{"eV_higher": 0.47, "net_spin_moment_mu_B": 0, "new_bonds_angstrom": {"Ga11–O264": 1.87, "Zn44–O104": 2.11, "O62–In271": 2.15, "O106–In271": 2.06, "O112–In271": 2.04, "O134–In271": 2.33, "Al192–O216": 1.86, "O216–In271": 2.08}, "broken_bonds_angstrom": {"Ga11–O216": 3.69, "Zn44–O264": 2.74, "O98–Al192": 2.45}}, {"eV_higher": 0.97, "net_spin_moment_mu_B": 0, "new_bonds_angstrom": {"In14–O62": 2.24, "O62–In271": 2.02, "O82–Al182": 1.86, "O106–In271": 2.1, "O112–In271": 2.06, "O134–In271": 2.18, "O216–In271": 2.18}, "broken_bonds_angstrom": {"O62–Al182": 3.31, "O82–Al171": 2.75, "O82–Al176": 2.57, "Al176–O228": 2.47}}]}}], "to_add_to_HSE06's_formation_energies_eV": {"with Al from amorphous Al₂O₃ that is in equilibrium with the element O": -7.49}, "charges_tried_and_not_held": {"HSE06": {"−1": "an electron lay in the stack's own empty states, wholly or in part"}, "r²SCAN": {"−1": "an electron lay in the stack's own empty states, wholly or in part"}}, "agreement_of_the_functionals": {"formation_energies_of_one_sign": "1 of 1"}, "run_times": ["r²SCAN relaxation in our DFT code (270 atoms): 64 s on 16 vCPUs (AMD EPYC).", "search of the defect's forms with the learned potential PET-MAD, 2 runs (270 atoms): 159 to 213 s each on 16 vCPUs (Intel Xeon).", "r²SCAN single point with a search for lower states in our DFT code (270 atoms): 129 s on 16 vCPUs (AMD EPYC).", "r²SCAN rough single points on the proposed forms in our DFT code, 3 runs (270 atoms): 42 to 157 s each on 16 vCPUs (AMD EPYC 9755, Intel Xeon, Intel Xeon 6975P-C).", "r²SCAN relaxation in our DFT code, 8 runs (270 atoms): 12 to 28 s each on one H100.", "relaxations with a learned potential, and not DFT, 2 runs (270 atoms): 11 to 13 s each on one shared H100.", "r²SCAN single point with a search for lower states in our DFT code (270 atoms): 13 s on one H100.", "HSE06 relaxation in our DFT code, 2 runs (270 to 540 atoms): 25 to 32 s each on one H200.", "HSE06 single point with a search for lower states in our DFT code (270 atoms): 598 s on 32 vCPUs (AMD EPYC).", "HSE06 relaxation in our DFT code, 3 runs (270 to 540 atoms): 19 to 50 s each on one H100.", "HSE06 single point with a search for lower states in our DFT code (270 atoms): 39 s on one H100.", "HISS single point with a search for lower states in our DFT code (270 atoms): 54 s on one H100.", "HISS single point with a search for lower states in our DFT code (270 atoms): 909 s on 32 vCPUs (Intel Xeon).", "TASK single point with a search for lower states in our DFT code (270 atoms): 13 s on one H100.", "TASK single point with a search for lower states in our DFT code (270 atoms): 136 s on 16 vCPUs (AMD EPYC)."]}